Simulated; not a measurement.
{"formula": "ZnPdF6", "space_group": "R-3", "property": "refractive index and optical absorption", "method": {"name": "r²SCAN by independent particles, moved to HSE06's gap, without excitons, local fields, phonons or spin–orbit coupling", "program": "dft", "known_error": "In our tests on 54 crystals with direct gaps over 1.2 eV, it missed the refractive index measured below the gap by 3% on average, while Abbe numbers were about a quarter too high, and absorption near the edge was often only half the measured."}, "notes": ["If this gap lies between the filled and the empty d levels of Pd, excitations within that shell can absorb light far below it.", "The onsets share the error of HSE06's gap. We have no test on such crystals, and in our tests on nine compounds of Pd, Pt or Ir without moments, none an oxide, fluoride or chloride, HSE06 missed the measured gap by 0.3 eV on average, either way.", "Coordinates of k are in the reciprocal axes of the conventional cell.", "The remaining notes are on the crystal's structure and ground state.", "In our tests on compounds of Rh, Ir, Pd, Pt or Au with oxygen or a halogen, the gap in r²SCAN was typically 30 to 50% narrower than HSE06's, which may itself be too wide."], "structure": {"cell": {"a": 4.953, "c": 13.65}, "sites": [["Zn", "3a", 0, 0, 0], ["Pd", "3b", 0, 0, 0.5], ["F", "18f", 0.0102, 0.3594, 0.2485]], "relaxed_in": "r²SCAN", "starting_structure": "a measured one from the Crystallography Open Database"}, "values": {"refractive_index_at_long_wavelengths": 1.85, "electronic_permittivity": 3.42, "refractive_index_at_589_nm": 1.91, "refractive_index_at_589_nm_by_polarisation": {"across c": 1.9, "along c": 1.94}, "birefringence_at_long_wavelengths": 0.034, "birefringence_at_589_nm": 0.041, "abbe_number": 18, "onset_of_direct_absorption_at_1_per_μm_eV": 4.09, "onset_above_band_gap_eV": 0.22, "onset_of_direct_absorption_at_10_per_μm_eV": 4.27, "direct_absorption_at_589_nm_per_μm": 0, "efficiency_of_an_ideal_solar_cell_0.5_μm_thick_by_direct_absorption_percent": 0.0}, "ground_state": {"method": "r²SCAN", "program": "dft", "energy_above_hull_meV_per_atom": 0, "magnetic_order": "none"}, "notes_on_the_results": {"notes": ["Every transition is moved up by 1.71 eV, which makes the least direct gap 3.87 eV, as in HSE06. That is also its band gap.", "The transition across r²SCAN's least direct gap, at the zone-boundary point k = (0, 0.5, 1), is forbidden or nearly so: its Kane energy 2|p|²/m is under 0.01 eV. No transition at that point up to 3.0 eV higher has a mean Kane energy of 1 eV.", "The polarisations' onsets lie close together: their spread, from where one reaches 1 per μm to where all do, is 0.06 eV.", "Up to 11 eV, the mean ε₂, smoothed, has peaks of 3.4 at 4.5 eV, 4.9 at 5.1 eV, 6.7 at 6.4 eV and 2.8 at 8.4 eV."]}, "run_times": {"this_property": ["HSE06 single point with band energies (8 atoms, 100 k-points, bands at 1 k-point): 21 s on 16 vCPUs (AMD EPYC).", "r²SCAN single point with independent-particle optics, 2 runs (8 atoms, 196 k-points): 7 s (1 k-point for the optics, 17 empty bands) and 2.2 min (28 empty bands) on 4 vCPUs.", "Together these used 15 vCPU-minutes."]}}